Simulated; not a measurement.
{"formula": "CaRhGe3", "space_group": "Cmmm", "property": "orbital make-up of the electronic states", "method": {"name": "r²SCAN, with Löwdin's projections of the states", "program": "our DFT code", "known_error": "In our tests on 61 crystals, our DFT code and VASP agreed within 0.05 eV on a centre and 1 point on a share nine times in ten, but another choice of orbitals often changes a share by 10 to 60% of itself, and typically moves a centre by 0.1 eV, or by 0.3 for an early metal's d and 0.7 for a metal's p."}, "notes": ["Our DFT code projects the states on free atoms' orbitals, made orthogonal by Löwdin's method, and our own script averages over energy, so counts and shares are approximate.", "A shell's centre is the mean energy of the middle 80% of its filled states, over all its element's atoms, and its marks are the means around their 10% and 90% points. Its count includes its share of the bonds, so a formally empty shell has one too.", "Energies are from the Fermi level, and states are counted down to −12 eV, or −17 for Ge 4s and Ge 4p. A shell may have gaps between its marks, so its centre is a mean and needn't be a level. Weight in a distant band can pull a mark far out, and the centre too.", "Densities of states are of both spins, and are converged to about 5%, except beside narrow peaks and in dips. Those at the Fermi level are averaged over about 0.1 eV, so beside a steep edge they take in its tail.", "The rest of the states lies in shells that aren't named, such as most elements' outer s, or in no orbital, as between the atoms. Most metals' empty p shells aren't projected on, so their neighbours' counts and shares take in part of that weight.", "The empty d shell of Ca is projected on for the shares, and not for the counts.", "The d shell of Ca is wide enough to take in part of the neighbours' states, so its weight at the Fermi level can be too high."], "caution": "The crystal's structure or ground state is in some doubt; see the notes after the results.", "structure": {"cell": {"a": 4.138, "b": 22.352, "c": 4.311}, "sites": [["Ca", "4i", 0, 0.1689, 0], ["Rh", "4j", 0, 0.3913, 0.5], ["Ge", "4i", 0, 0.445, 0], ["Ge", "4j", 0, 0.0548, 0.5], ["Ge", "4j", 0, 0.283, 0.5]], "relaxed_in": "r²SCAN", "starting_structure": "a calculated one from the Alexandria database"}, "values": {"filled_shells": {"Rh 4d": {"electrons_per_atom": 8.5, "centre_eV": -2.98, "lower_mark_eV": -5.0, "upper_mark_eV": -1.0}, "Ge 4s": {"electrons_per_atom": 1.5, "centre_eV": -8.77, "lower_mark_eV": -11.1, "upper_mark_eV": -4.0}, "Ge 4p": {"electrons_per_atom": 2.9, "centre_eV": -3.23, "lower_mark_eV": -7.6, "upper_mark_eV": -0.7}}, "states_at_the_fermi_level_per_eV_per_atom": 0.4, "mean_states_per_eV_per_atom_in_ranges_from_the_fermi_level": {"−1.5 to 0 eV": 0.54, "−0.3 to 0 eV": 0.46, "0 to 0.3 eV": 0.37, "0 to 1.5 eV": 0.33}, "shares_at_the_fermi_level_percent": {"Ge 4p": 48, "Rh 4d": 28, "Ca 3d": 14, "Ge 4s": 6, "the rest": 5}, "states_at_the_fermi_level_per_eV_per_atom_of_its_element": {"Ca 3d": 0.27, "Rh 4d": 0.56, "Ge 4s": 0.041, "Ge 4p": 0.32}}, "ground_state": {"method": "r²SCAN", "program": "our DFT code", "energy_above_hull_meV_per_atom": 73, "magnetic_order": "none"}, "notes_on_the_results": {"notes": ["Within 1.5 eV of the Fermi level the density of states, per eV and atom and averaged over about 0.1 eV, is highest (0.72) at −1.40 eV. Within 1.5 eV of the Fermi level it is lowest (0.24) at the upper end of that range.", "The remaining notes are on the crystal's structure and ground state.", "Another structure of this formula, one built by analogy with a form of BaRhGe₃, in space group I4mm, lies 36 meV per atom below the crystal."]}, "run_times": {"this_property": ["Our DFT code, r²SCAN single point with density of states, 2 runs (10 atoms, 648 k-points, 3,840-point k-mesh for the density of states): 40 s to 2.5 min each on 16 vCPUs.", "Of these, the runs added for the analysis of the shells (methods run: r²SCAN) used 11 vCPU-minutes.", "Of these, the runs added for the analysis of the Fermi level (methods run: r²SCAN) used 41 vCPU-minutes.", "A calculation may also rest on runs that weren't added for it."]}}